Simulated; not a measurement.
{"formula": "CdHfGeO5", "space_group": "C2/c", "property": "electric field gradients and quadrupole couplings", "method": {"name": "r²SCAN", "program": "dft", "known_error": "In our tests on 74 crystals, 83 quadrupole couplings of various elements lay typically 10% from the measured ones, and within 25% four times in five, though small ones can be far off."}, "notes": ["The gradients are for atoms at rest. Vzz is the tensor's principal value of largest size. A coupling is the size of eQVzz/h, for the isotope's tabulated quadrupole moment Q (Stone, IAEA, INDC(NDS)-0833, 2021). A site's number counts its element's sites in the structure's order.", "Spin–orbit coupling is left out, which can move the gradients at and beside Hf. In our tests it moved some heavy elements' by next to nothing, and Bi's in Bi₂Se₃ by over half.", "The remaining notes are on the crystal's structure and ground state.", "The gap in r²SCAN is typically 20 to 30% too narrow, by our tests."], "caution": "Some of these results are doubtful; see the notes after them.", "structure": {"cell": {"a": 6.844, "b": 8.957, "c": 7.52, "beta": 113.85}, "sites": [["Cd", "4e", 0, 0.3303, 0.25], ["Hf", "4a", 0, 0, 0], ["Ge", "4e", 0, 0.6763, 0.25], ["O", "4e", 0, 0.0878, 0.25], ["O", "8f", 0.1122, 0.2099, 0.6267], ["O", "8f", 0.1775, 0.4487, 0.9161]], "relaxed_in": "r²SCAN", "starting_structure": "a calculated one from the Alexandria database"}, "values": {"sites": {"Cd": {"Vzz_1e21_V_per_m2": 16.6, "asymmetry": 0.79}, "Hf": {"Vzz_1e21_V_per_m2": -21.7, "asymmetry": 0.64, "isotope": "177Hf", "quadrupole_coupling_size_MHz": 1765, "highest_NQR_line_MHz": 362}, "Ge": {"Vzz_1e21_V_per_m2": 2.98, "asymmetry": 0.96, "isotope": "73Ge", "quadrupole_coupling_size_MHz": 14.1, "highest_NQR_line_MHz": 2.17}, "O1": {"Vzz_1e21_V_per_m2": 4.64, "asymmetry": 0.39, "Vzz_axis": "along b (towards a neighbouring Cd)", "isotope": "17O", "quadrupole_coupling_size_MHz": 2.87, "highest_NQR_line_MHz": 0.838}, "O2": {"Vzz_1e21_V_per_m2": 8.09, "asymmetry": 0.39, "Vzz_axis": "towards a neighbouring Ge", "isotope": "17O", "quadrupole_coupling_size_MHz": 5.01, "highest_NQR_line_MHz": 1.46}, "O3": {"Vzz_1e21_V_per_m2": 7.36, "asymmetry": 0.63, "Vzz_axis": "towards a neighbouring Ge", "isotope": "17O", "quadrupole_coupling_size_MHz": 4.56, "highest_NQR_line_MHz": 1.28}}}, "ground_state": {"method": "r²SCAN", "program": "dft", "energy_above_hull_meV_per_atom": 42, "magnetic_order": "none"}, "notes_on_the_results": {"notes": ["By Löwdin's projections, O1's p orbital along the axis of Vzz holds 1.65 electrons, and the two across it 1.72 each on average; O2's p orbital along the axis of Vzz holds 1.57 electrons, and the two across it 1.77 each on average; O3's p orbital along the axis of Vzz holds 1.57 electrons, and the two across it 1.77 each on average. These counts move charge from anions to cations, so they compare only between sites with like neighbours, and to about 0.03 electron. In our tests such counts followed large changes of a gradient, but not always those of about 10%.", "Where the asymmetry is near 1, Vzz's sign and axis say little.", "The remaining notes are on the crystal's structure and ground state.", "The crystal's relaxation moved far from the starting structure."]}, "run_times": {"this_property": ["r²SCAN single point with electric field gradients (16 atoms, 180 k-points): 5 s on 16 vCPUs (AMD EPYC).", "r²SCAN single point (16 atoms, 180 k-points): 7 s on 16 vCPUs (AMD EPYC).", "Together these used 3.2 vCPU-minutes."]}}